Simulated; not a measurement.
{"formula": "Y3NiAl3Ge2", "space_group": "P-62m", "property": "relaxed structure and formation energy", "method": {"name": "r²SCAN", "program": "dft", "known_error": "On alloys and other crystals with few anions or none in our tests, it missed measured formation enthalpies by 0.05 eV per atom and volumes by 1.5% on average."}, "notes": ["A learned potential took the relaxation's first steps, and DFT finished it. No distortion of lower symmetry was looked for, except any that an order of spins or orbitals brings, so the crystal may be unstable against one.", "The hull is built from a list of measured and predicted phases of these elements, in the same method. Most of those were relaxed by a learned potential and then loosely by DFT, which in a few left the potential's cell as it was.", "In our tests the cohesive energies of 22 transition metals missed by 0.4 eV per atom on average, and a compound carries its elements' errors in proportion.", "The states at the Fermi level are averaged over about 0.1 eV.", "Our list of phases has no other structure of this formula, so none was compared."], "structure": {"cell": {"a": 6.933, "c": 4.165}, "sites": [["Y", "3f", 0.4034, 0, 0], ["Ni", "1a", 0, 0, 0], ["Al", "3g", 0.7736, 0, 0.5], ["Ge", "2d", "1/3", "2/3", 0.5]], "relaxed_in": "r²SCAN", "before_relaxation": {"source": "a measured one from the Crystallography Open Database", "space_group": "P-62m", "cell": {"a": 6.948, "c": 4.157}, "sites": [["Y", "3f", 0.4037, 0, 0], ["Ni", "1a", 0, 0, 0], ["Al", "3g", 0.7732, 0, 0.5], ["Ge", "2d", "1/3", "2/3", 0.5]]}}, "values": {"formation_energy_eV_per_atom": -0.808, "energy_above_hull_meV_per_atom": 0, "cohesive_energy_eV_per_atom": 4.76, "band_gap_eV": 0.0, "states_at_fermi_level_per_eV_per_atom": 0.46, "unenhanced_sommerfeld_coefficient_mJ_per_K2_per_mol_of_atoms": 1.09, "density_g_per_cm3": 5.28, "volume_Å3_per_atom": 19.27, "magnetic_order": "none", "dimensions_of_bonding": 3, "is_polar": false, "nearest_neighbours_Å": {"Ni–Al": 2.61, "Al–Ge": 2.76, "Y–Ni": 2.8}, "neighbours": {"Y": "1 Ni at 2.80 Å, 4 Ge at 2.96 Å, 6 Al (4 at 3.20 and 2 at 3.31 Å) and 4 Y at 3.66 Å", "Ni": "6 Al at 2.61 Å and 3 Y at 2.80 Å", "Al": "2 Ni at 2.61 Å, 2 Al at 2.72 Å, 2 Ge at 2.76 Å and 6 Y (4 at 3.20 and 2 at 3.31 Å)", "Ge": "3 Al at 2.76 Å and 6 Y at 2.96 Å"}, "lowest_mixture_of_other_formulas": [{"formula": "Y4Ge3", "space_group": "I-43d", "share_of_atoms": 0.436, "formation_energy_eV_per_atom": -1.013, "structure_is_by_analogy": true}, {"formula": "YNiAl4", "space_group": "Cmcm", "share_of_atoms": 0.293, "formation_energy_eV_per_atom": -0.582, "structure_is_from": "the Materials Project"}, {"formula": "Y2NiAl4Ge2", "space_group": "I4/mmm", "share_of_atoms": 0.16, "formation_energy_eV_per_atom": -0.688, "structure_is_by_analogy": true}, {"formula": "Ni2Al3", "space_group": "P-3m1", "share_of_atoms": 0.111, "formation_energy_eV_per_atom": -0.64, "structure_is_from": "the Materials Project"}], "energy_above_that_mixture_meV_per_atom": -15}, "measured": ["Measured at an unlisted temperature: a = 6.948 Å and c = 4.157 Å (Zhao and Parthé, Acta Crystallographica C, 1990; COD 9007847). The relaxed volume is 0.2% smaller. In the measured cell, the relaxed fractional coordinates put every atom within 0.01 Å of its measured place.", "Measured: volume 19.31 Å³/atom (diffraction)."], "notes_on_the_results": {"notes": ["The formation energy is relative to hcp Y (ferromagnetic in r²SCAN, unlike the real metal; the moments lower it by about 40 meV per atom), ferromagnetic fcc Ni, fcc Al and diamond Ge.", "The relaxed crystal is itself among the listed phases, one from the Materials Project, and the Materials Project or the COD lists a sample in its space group.", "No lower state came from starting with parallel or opposed spins."]}, "run_times": {"relaxation_and_ground_state": ["r²SCAN single point, 10 runs: from 7 s (9 atoms, 324 k-points, light settings) to 41 s (9 atoms, 225 k-points, spin-polarised, light settings) on 4 vCPUs, summing to 3.2 min.", "r²SCAN single point, 2 runs (18 atoms, spin-polarised, light settings): 22 s (180 k-points) and 4.0 min (162 k-points) on 16 vCPUs (AMD EPYC).", "r²SCAN relaxation, 2 runs (9 atoms, 324 k-points, spin-polarised, 6 steps): 35 to 87 s each on 16 vCPUs (AMD EPYC).", "r²SCAN single point with band energies (9 atoms, 360 k-points, bands at 134 k-points): 14 s on 16 vCPUs (AMD EPYC).", "Together these used 2.0 vCPU-hours."]}}